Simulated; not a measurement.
{"formula": "BiCoO(AsO4)", "space_group": "P-1", "property": "altermagnetism and spin splitting", "method": {"name": "r²SCAN+U (U = 2.3 eV on Co)", "program": "dft", "known_error": "Its classing of a given order agreed with a second analysis for all 137 antiferromagnets in our tests, so it is as sure as the calculated order and structure."}, "notes": ["The values leave out spin–orbit coupling.", "The remaining notes are on the crystal's structure and ground state.", "In our tests on oxides, the gap in r²SCAN with a U missed measured ones by 0.5 eV on average, and was about as often too wide as too narrow.", "With spin–orbit coupling a gap in r²SCAN+U is usually too narrow, so it needn't be nearer the real one than the gap without.", "r²SCAN+U can choose the wrong magnetic order, or give one to a crystal that really has none."], "caution": "The crystal's structure or ground state is in some doubt; see the notes after the results.", "structure": {"cell": {"a": 5.268, "b": 6.842, "c": 6.867, "alpha": 110.15, "beta": 108.15, "gamma": 96.37}, "sites": [["Bi", "2i", 0.0898, 0.2612, 0.0279], ["Co", "2i", 0.3346, 0.8721, 0.7293], ["As", "2i", 0.3452, 0.3163, 0.6113], ["O", "2i", 0.0854, 0.2781, 0.3715], ["O", "2i", 0.2279, 0.1579, 0.7243], ["O", "2i", 0.2687, 1.0045, 0.0453], ["O", "2i", 0.3676, 0.7443, 0.4239], ["O", "2i", 0.4267, 0.5796, 0.7904]], "relaxed_in": "r²SCAN+U (U = 2.3 eV on Co)", "starting_structure": "a calculated one from the Materials Project"}, "values": {"is_altermagnet": false, "largest_spin_moment_within_a_sphere_μB": 2.6}, "ground_state": {"method": "r²SCAN+U", "program": "dft", "energy_above_hull_meV_per_atom": 0, "magnetic_order": "antiferromagnetic"}, "notes_on_the_results": {"notes": ["In the calculated order, spins are opposed in all of the Co–Co pairs at 3.27 Å. The real crystal's pattern can be another.", "It isn't an altermagnet, since a translation takes one spin's atoms to the other's, which makes the two spins' bands the same at every k-point. None of the orders that were searched is one.", "The remaining notes are on the crystal's structure and ground state.", "The ground state's band edges weren't searched for again with spin–orbit coupling, so its gap with that may be too wide."]}}